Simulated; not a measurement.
{"material": "amorphous SiO₂/largely crystalline HfO₂ with an oxide layer of 50% Dy and 50% Gd, at 3.6×10¹⁴ cations/cm²", "family": "thinner and thicker dipole layers between amorphous silica and largely crystalline hafnia", "design": {"dopant": "Dy", "codopant": "Gd", "share": 50, "cations": 4}, "added_cations_1e14_per_cm2": {"Dy": 1.81, "Gd": 1.81}, "method": "Learned potentials made this structure. NEP89 quenched the two films, and PET-MAD relaxed them, and then, with every mass set to 25 u, melted the middle of the stack at 5000 K, held it at 3200 K for 4.5 ps, cooled it to 1400 K in 9 ps and then to 100 K, and relaxed it. r²SCAN in VASP at 420 eV (PAW, Γ point, dipole correction) then relaxed it for up to 12 steps, towards 0.12 eV/Å. Atoms tagged 0 stayed where the potentials put them, and those tagged 2 moved as one body. A threshold shift is the vacuum step of a blank, which is the same stack with a layer of HfO₂, less this stack's. The learned potential is poor for open 4f shells, so it melted Y in place of Dy, and only the DFT relaxation tells the two apart. There Dy is trivalent, with its 4f electrons held in the core, so their levels are left out of the gap. The learned potential is poor for open 4f shells, so it melted Y in place of Gd, and only the DFT relaxation tells the two apart. There Gd is trivalent, with its 4f electrons held in the core, so their levels are left out of the gap. Our DFT code has no PAW file of Eu, Gd or Yb with 4f in the core, so VASP calculated these cells. The undoped ones are our DFT code's. The blank's layer has as many cations as this one. What HSE06 adds to the blank is taken from a blank with eight. No cell was tested for whether bonds still join the silica to the hafnia.", "check_against_measurements": "At this dose the method failed its check. With La, Al and Y, mean shifts from the blank were 0.165 V off, where predicting no shift gives 0.166, though the three came out in the measured order. From the stack with no layer, which wasn't the check's zero, they were 0.05 V off. The measured values were interpolated or scaled from other doses, and the other elements and quantities are unchecked at this one. Measured with Dy alone, in other stacks: about −0.25 V from a 1 nm cap, of which an unknown share reached the interface (Van Elshocht et al., Journal of Vacuum Science and Technology B 27, 209, 2009). Measured with Gd alone, in other stacks: about −0.35 V from a cap of unknown dose, though +0.11 V without the gate's silicon overlayer (Caraveo-Frescas et al., Applied Physics Letters, 2012).", "limits": "There is no silicon channel, gate metal or fixed charge, and the layer was put at the interface by hand. The potentials have no explicit long-range electrostatics. PET-MAD's energies favour large dipoles more than r²SCAN's do, so it probably exaggerates differences between layers. The slab's free faces can set its gap. The melt's height is fixed by an assumed volume for each oxide, which the added thickness mostly repeats.", "note": "This is one small glass. Its step scatters from glass to glass by 0.6 to 1.2 V, depending on the layer, so only the mean of many is a prediction. A state's shares are of its weight inside VASP's PAW spheres, and another division would give other shares.", "caution": "Some of these results are doubtful; see the notes after them.", "zero_of_the_shifts": "The blank only adds HfO₂ to HfO₂, which should shift nothing, yet its vacuum step lies 0.21 ± 0.05 V from that of the stack with no layer, for an unknown cause. So the zero of these shifts is unsure by about that much, and those from the blank were mostly more negative than the measured ones.", "threshold_shift_of_all_cells_V": {"mean": -0.305, "standard_error": 0.072, "cells": 127, "mean_from_the_stack_with_no_layer": -0.09}, "r2SCAN": {"vacuum_step_hafnia_less_silica_eV": -1.439, "slab_gap_eV": 4.337, "highest_filled_state_shares": {"Si": 0.0, "O": 0.95, "Hf": 0.05, "Gd": 0.0, "Dy": 0.0}, "lowest_empty_state_shares": {"Si": 0.0, "O": 0.12, "Hf": 0.87, "Gd": 0.0, "Dy": 0.01}, "threshold_shift_V": -0.254, "largest_force_left_eV_per_angstrom": 0.054, "dopants": {"Dy": {"effective_coordination_number": 4.59, "oxygen_bond_angstrom": 2.229, "share_of_its_oxygens_on_Si": 0.7, "share_of_its_oxygens_on_Hf": 0.5}, "Gd": {"effective_coordination_number": 5.6, "oxygen_bond_angstrom": 2.321, "share_of_its_oxygens_on_Si": 0.9, "share_of_its_oxygens_on_Hf": 0.3}}, "Si_O_Si_bridges": 37, "oxygens_on_one_Si": 22, "O_O_bonds": 0}, "structure_from_the_learned_potentials": {"cell_angstrom": [10.5, 10.5, 28.0], "elements": "Si Si O O O Si O Si Si O O Si O O Si O O O O O O Si O O Si Si Si Si O O O Si O O O O Si O Si O O O O O Si O O O Si O O Si O Si O O Si O O O Si O Si O O O O O Si O Si O Hf O Hf O O O O O O O O O Hf Hf Hf Hf O O O O O O O Hf Hf Hf O O O O O Hf Hf O O O O Hf O Hf O O O Hf O Hf Hf O Hf O O Hf O O O O Hf Hf Hf O Hf O O O O O Hf O Hf O O O Gd O Gd O Dy O O O O Dy", "tags": "1101001110111000010010110100001001100010000000110111110001011111001110111111111111212121212221121122212222212222121221221212122121211121211112221111111111", "positions_angstrom": [[0.022, 5.08, 12.487], [5.842, 7.615, 9.661], [6.332, 1.3, 5.281], [1.813, 8.817, 14.318], [5.314, 8.679, 8.489], [4.929, 1.329, 6.135], [4.422, 1.763, 12.05], [8.255, 4.316, 10.634], [2.129, 4.982, 16.142], [9.841, 3.925, 7.009], [7.162, 5.213, 11.402], [8.879, 1.611, 11.883], [4.053, 4.331, 12.469], [1.359, 10.039, 5.528], [8.41, 9.022, 7.476], [3.289, 8.158, 5.708], [5.456, 6.79, 6.505], [9.706, 5.01, 11.044], [3.045, 9.826, 7.721], [9.927, 9.384, 7.047], [4.611, 6.646, 10.078], [8.284, 3.799, 7.47], [2.252, 1.539, 10.498], [10.375, 2.069, 11.443], [10.483, 0.13, 6.173], [8.906, 4.031, 14.753], [7.74, 1.018, 6.056], [6.879, 6.454, 7.199], [4.402, 2.863, 6.215], [0.426, 1.409, 7.043], [2.846, 10.147, 12.233], [3.821, 6.833, 6.488], [3.861, 0.31, 5.445], [3.57, 0.428, 14.658], [5.816, 6.308, 15.216], [8.003, 7.577, 6.871], [0.567, 2.962, 7.435], [3.082, 6.84, 7.966], [0.698, 1.662, 10.088], [7.867, 2.301, 7.042], [8.279, 9.181, 9.068], [9.19, 0.723, 5.302], [6.716, 6.516, 8.818], [3.444, 5.372, 5.861], [4.472, 10.071, 8.494], [1.948, 3.514, 6.86], [1.26, 0.958, 13.881], [4.288, 10.481, 10.034], [2.856, 9.693, 6.091], [9.755, 3.987, 13.395], [7.928, 2.882, 11.434], [3.535, 5.846, 9.185], [6.538, 8.16, 10.968], [6.84, 7.628, 15.237], [8.104, 3.951, 9.062], [0.556, 2.949, 9.053], [3.469, 4.04, 6.811], [9.398, 2.766, 15.708], [7.447, 10.14, 6.838], [0.018, 0.234, 9.64], [2.393, 10.229, 13.787], [1.782, 6.338, 15.232], [2.974, 5.465, 12.054], [1.581, 4.672, 12.554], [3.98, 4.497, 8.316], [5.157, 0.792, 7.669], [2.552, 5.516, 10.448], [8.333, 0.39, 11.01], [3.506, 0.749, 11.206], [7.414, 4.981, 6.774], [9.267, 9.796, 10.226], [9.659, 8.621, 11.214], [7.579, 1.413, 18.522], [9.228, 5.587, 18.678], [7.41, 6.87, 18.557], [8.018, 7.504, 14.155], [9.166, 2.705, 18.868], [5.709, 8.793, 14.967], [9.65, 9.486, 15.083], [7.576, 0.155, 16.881], [5.683, 7.932, 18.999], [9.125, 8.043, 18.955], [2.219, 9.508, 22.71], [0.166, 0.524, 16.816], [2.217, 2.824, 21.184], [0.2, 7.683, 14.79], [5.716, 8.073, 21.19], [8.697, 4.14, 17.45], [3.967, 6.669, 20.704], [3.799, 5.22, 16.057], [9.218, 9.504, 22.715], [7.467, 9.191, 20.897], [2.216, 1.448, 22.657], [7.595, 7.87, 16.73], [6.888, 5.206, 17.565], [3.969, 0.158, 22.282], [0.484, 6.723, 18.513], [10.06, 0.964, 14.918], [2.217, 6.698, 22.66], [0.467, 9.191, 20.894], [0.47, 6.67, 20.703], [7.137, 2.804, 17.022], [0.467, 3.941, 20.892], [5.717, 2.824, 21.185], [7.468, 0.157, 22.283], [2.215, 4.256, 22.711], [7.466, 6.671, 20.704], [2.469, 10.486, 18.605], [3.966, 1.42, 20.701], [7.468, 5.408, 22.283], [0.47, 1.419, 20.699], [9.218, 2.824, 21.184], [5.785, 2.285, 19.171], [5.719, 4.252, 22.714], [2.104, 2.526, 18.991], [3.967, 5.408, 22.285], [7.469, 1.42, 20.7], [5.682, 4.027, 16.095], [0.468, 5.407, 22.282], [9.218, 6.694, 22.657], [9.158, 9.396, 17.236], [3.968, 3.942, 20.896], [3.591, 8.147, 16.597], [9.218, 8.073, 21.188], [1.424, 5.239, 17.582], [3.97, 9.194, 20.893], [9.217, 1.444, 22.653], [0.065, 7.804, 16.831], [2.218, 8.074, 21.187], [3.828, 8.797, 18.368], [0.468, 0.158, 22.28], [9.296, 0.131, 18.86], [3.946, 1.658, 18.542], [4.879, 10.496, 17.761], [5.717, 9.502, 22.719], [4.422, 2.661, 16.922], [9.218, 4.254, 22.712], [2.123, 7.856, 19.064], [3.868, 7.058, 14.967], [10.294, 6.56, 13.099], [0.758, 1.005, 18.678], [5.718, 1.442, 22.652], [7.468, 3.942, 20.894], [5.715, 6.693, 22.659], [3.029, 2.678, 13.866], [9.29, 5.224, 15.794], [6.007, 3.458, 12.607], [5.149, 2.787, 14.536], [8.166, 7.278, 11.992], [7.307, 4.041, 14.471], [8.709, 1.329, 13.447], [1.852, 3.594, 15.418], [3.357, 6.728, 12.991], [5.495, 0.418, 15.707]]}, "structure_after_r2SCAN": {"cell_angstrom": [10.5, 10.5, 28.0], "elements": "Si Si O O O Si O Si Si O O Si O O Si O O O O O O Si O O Si Si Si Si O O O Si O O O O Si O Si O O O O O Si O O O Si O O Si O Si O O Si O O O Si O Si O O O O O Si O Si O Hf O Hf O O O O O O O O O Hf Hf Hf Hf O O O O O O O Hf Hf Hf O O O O O Hf Hf O O O O Hf O Hf O O O Hf O Hf Hf O Hf O O Hf O O O O Hf Hf Hf O Hf O O O O O Hf O Hf O O O Gd O Gd O Dy O O O O Dy", "tags": "1101001110111000010010110100001001100010000000110111110001011111001110111111111111212121212221121122212222212222121221221212122121211121211112221111111111", "positions_angstrom": [[-0.289, 5.111, 12.486], [5.78, 7.594, 9.645], [6.332, 1.3, 5.281], [1.432, 8.816, 14.227], [5.314, 8.679, 8.489], [4.929, 1.329, 6.135], [4.299, 1.678, 12.081], [8.016, 4.38, 10.606], [1.628, 5.011, 16.023], [9.841, 3.925, 7.009], [6.89, 5.262, 11.332], [8.636, 1.684, 11.78], [3.718, 4.301, 12.499], [1.359, 10.039, 5.528], [8.41, 9.022, 7.476], [3.289, 8.158, 5.708], [5.456, 6.79, 6.505], [9.438, 5.11, 11.035], [3.045, 9.826, 7.721], [9.927, 9.384, 7.047], [4.563, 6.611, 10.067], [8.284, 3.799, 7.47], [2.116, 1.599, 10.63], [10.146, 2.168, 11.398], [10.483, 0.13, 6.173], [8.504, 4.04, 14.693], [7.74, 1.018, 6.056], [6.879, 6.454, 7.199], [4.402, 2.863, 6.215], [0.426, 1.409, 7.043], [2.626, 10.115, 12.206], [3.821, 6.833, 6.488], [3.861, 0.31, 5.445], [3.092, 0.464, 14.645], [5.333, 6.3, 15.114], [8.003, 7.577, 6.871], [0.567, 2.962, 7.435], [3.082, 6.84, 7.966], [0.585, 1.706, 10.133], [7.867, 2.301, 7.042], [8.279, 9.181, 9.068], [9.19, 0.723, 5.302], [6.716, 6.516, 8.818], [3.444, 5.372, 5.861], [4.472, 10.071, 8.494], [1.948, 3.514, 6.86], [0.831, 0.921, 13.747], [4.147, 10.484, 10.015], [2.856, 9.693, 6.091], [9.413, 4.019, 13.368], [7.676, 2.943, 11.371], [3.484, 5.828, 9.176], [6.398, 8.24, 10.94], [6.346, 7.62, 15.107], [8.104, 3.951, 9.062], [0.556, 2.949, 9.053], [3.469, 4.04, 6.811], [8.912, 2.739, 15.633], [7.447, 10.14, 6.838], [-0.039, 0.247, 9.711], [2.0, 10.231, 13.697], [1.314, 6.385, 15.14], [2.681, 5.443, 12.001], [1.261, 4.699, 12.465], [3.98, 4.497, 8.316], [5.157, 0.792, 7.669], [2.434, 5.489, 10.373], [8.162, 0.479, 10.854], [3.363, 0.708, 11.217], [7.414, 4.981, 6.774], [9.172, 9.841, 10.261], [9.472, 8.73, 11.355], [7.0, 1.408, 18.398], [8.669, 5.611, 18.543], [6.846, 6.89, 18.423], [7.561, 7.507, 14.067], [8.56, 2.711, 18.772], [5.2, 8.773, 14.827], [9.195, 9.524, 14.965], [7.024, 0.132, 16.777], [5.118, 7.96, 18.866], [8.534, 8.06, 18.825], [1.615, 9.502, 22.554], [-0.353, 0.517, 16.713], [1.613, 2.818, 21.028], [-0.209, 7.755, 14.728], [5.113, 8.066, 21.034], [8.138, 4.144, 17.36], [3.364, 6.663, 20.548], [3.3, 5.204, 15.859], [8.615, 9.498, 22.558], [6.863, 9.185, 20.741], [1.613, 1.442, 22.5], [7.063, 7.876, 16.608], [6.34, 5.214, 17.455], [3.366, 0.152, 22.125], [-0.066, 6.721, 18.381], [9.651, 0.98, 14.812], [1.614, 6.692, 22.503], [-0.136, 9.185, 20.738], [-0.134, 6.664, 20.547], [6.591, 2.795, 16.932], [-0.137, 3.935, 20.735], [5.114, 2.818, 21.028], [6.865, 0.151, 22.126], [1.611, 4.25, 22.554], [6.862, 6.665, 20.547], [1.908, 10.49, 18.47], [3.362, 1.414, 20.544], [6.864, 5.402, 22.127], [-0.134, 1.413, 20.542], [8.614, 2.817, 21.028], [5.193, 2.268, 19.027], [5.115, 4.246, 22.557], [1.511, 2.513, 18.854], [3.363, 5.402, 22.129], [6.865, 1.413, 20.543], [5.169, 4.049, 16.023], [-0.136, 5.401, 22.126], [8.614, 6.688, 22.501], [8.614, 9.41, 17.111], [3.364, 3.936, 20.74], [3.097, 8.11, 16.516], [8.614, 8.067, 21.032], [0.958, 5.294, 17.48], [3.367, 9.188, 20.737], [8.614, 1.437, 22.496], [-0.458, 7.834, 16.735], [1.615, 8.068, 21.031], [3.264, 8.827, 18.252], [-0.135, 0.152, 22.124], [8.73, 0.14, 18.719], [3.369, 1.678, 18.382], [4.291, 10.529, 17.586], [5.113, 9.496, 22.562], [3.818, 2.783, 16.832], [8.614, 4.248, 22.555], [1.543, 7.876, 18.928], [3.409, 7.086, 14.863], [9.955, 6.578, 13.11], [0.202, 0.99, 18.563], [5.115, 1.436, 22.495], [6.864, 3.936, 20.738], [5.111, 6.687, 22.503], [2.643, 2.695, 13.868], [8.86, 5.213, 15.762], [5.706, 3.41, 12.561], [4.808, 2.7, 14.529], [7.949, 7.291, 11.96], [6.913, 4.088, 14.402], [8.362, 1.367, 13.325], [1.291, 3.624, 15.308], [3.0, 6.745, 12.894], [5.051, 0.423, 15.567]]}, "notes_on_the_results": {"known_limit": "Where our DFT code holds a lanthanide's 4f shell in the core, it uses pslibrary's PAW files with an added f projector. That projector was set by agreement with VASP, so a repeat in VASP isn't wholly independent. "}, "run_times": ["melt and quench of 2 cells with the learned potential PET-MAD, 64 runs (154 atoms): 1,922 to 4,210 s each on 4 vCPUs (AMD EPYC, Intel Xeon).", "r²SCAN relaxation in VASP, 128 runs (154 atoms): 624 to 10,352 s each on 16 vCPUs (AMD EPYC, Intel Xeon).", "HSE06 single point in VASP, 4 runs (154 atoms): 999 to 1,909 s each on 16 vCPUs (AMD EPYC, Intel Xeon)."]}